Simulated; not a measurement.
{"film": "amorphous Ga₂O₃", "defect": "two H in an oxygen vacancy", "series": "Pairs of H in oxygen vacancies in amorphous Ga₂O₃, from site to site", "method": "Plane-wave PAW DFT in our DFT code, at the one k-point (¼, ¼, ¼) and at the film's own fixed lattice. r²SCAN found the structures, with the middle of a smooth cutoff at 330 eV in the searches and then at 540 eV. HSE06, DD-PBE0 and HISS are single points at those structures, at 510 eV. DD-PBE0 has 1/ε∞ = 0.307 of exact exchange, by the film's calculated ε∞, and HISS is a double range-separated hybrid. An even number of electrons was relaxed without spin, and then tested for a lower magnetic state in r²SCAN, but in the hybrids only at saddles with a narrow gap. \"HSE06, relaxed\" is no single point, but has each structure converged again in HSE06. At each charge DFT relaxed starting structures about the site, and for a full shell that stayed there a learned potential proposed more. The lowest form at the site was taken, which needn't be the lowest in the cell. Where hops were searched, it then settled, step by step, into any lower minimum that it reaches with its electrons kept, either over less than 0.2 eV or, if that minimum is no hop away, by a way no higher than its lowest hop. Values are for the settled form unless they say otherwise. At charge 0 only forms with both H on metals were searched, and others may lie lower. At +2, which was searched less widely, the pair is H₂, or one H on metal with a hydroxyl near it. A formation energy has the Fermi level at the conduction edge, counts O from ½O₂ and H from ½H₂ at rest, and has Kumagai and Oba's correction for a charge's images. A level (q/q′) is the Fermi level at which those charges tie. Levels are counted from the same method's conduction edge in the perfect cell, with its atoms at rest, so a negative one is in the gap and a positive one in the band. That edge is at Γ, from a 2×2×2 mesh. Electrons that spread over more than a quarter of the atoms are the band's, and give no value. Atoms' shares and charges, lengths and harmonic wavenumbers are r²SCAN's. A free energy adds the ideal gas and three modes for each atom that comes or goes, and no other change in the film's vibrations or edges. To see whether the glass itself had relaxed, each full shell's form was undone, with any missing O put back in the best of up to 25 holes. A form one hop away wasn't, and may include such a gain. It's the end of one of the lowest few hops, and others may end lower. In, Ga and Zn count as bonded to O within 2.65, 2.35 and 2.5 Å, and to H within 2.45, 2.2 and 2.25. A bond to O is broken or made if it passes that by 0.15 Å on both sides. Coordinates are in Å from the O, the vacant site, the H or the middle of two H.", "film's_making": "The film is modelled by 8 cubic, periodic and stoichiometric cells of 180 atoms, with no surface and no hydrogen of their own. A learned potential cooled each from a melt, at 10 K/ps from 1,900 to 700 K, at no pressure. r²SCAN relaxed the cells to zero pressure, though a cube keeps a shear stress of about 1 GPa, and aged them: it put a vacancy (neutral, and +2) or a proton at each O, or a hydride beside each metal atom, relaxed, undid that and relaxed again, and kept any form that was over 0.04 eV lower with no O–O or metal–metal bond. A wider search can still find lower ones. A sputtered or ALD film isn't made so, and its structure may differ.", "known_errors": "At 34 sites r²SCAN's search was repeated with twice the effort and another seed. Of their 60 forms, 49 kept their energy within 0.05 eV. Seven came out lower, by up to 0.4 eV (about 30% of r²SCAN's gap), and four higher, by up to 0.75. Forms in five compositions were relaxed again in cells eight times as large, in r²SCAN at the lower cutoff and with no new search. Some bare vacancies then gave their electrons to the band, and fell by 0.4 to 1.5 eV (30% of r²SCAN's gap or more), so the small cell can hold forms that a film wouldn't. They were all three neutral ones whose filled level lay within 0.3 eV of the conduction edge, three of 13 from there to 0.7, and seven of nine at +1 within 0.6, but none of 13 deeper forms. With electrons kept at the defect, 39 levels moved by 0.05 eV (root mean square; 4% of that gap), and 81 formation energies by 0.06, but 20 others, in which more than five atoms move over 0.5 Å, by 0.18 (15%). At the same structures, 16 r²SCAN levels differed in VASP by 0.04 eV, and 40 formation energies by 0.07 (root mean squares; 3 and 5% of the gap). From each method's conduction edge, 29 levels lay on average 0.57 eV higher in r²SCAN than in the RPA with G₀W₀'s edge, and 0.40 higher in HSE06 (19 and 14% of G₀W₀'s gap). DD-PBE0's and HISS's differed from the RPA's by 2 and 5% of it (root mean squares), though their gaps are 17% wider.", "lab_check": "We found no measured thermodynamic level or formation energy of this defect in an amorphous film, so those and their trends with composition are unchecked. HSE06's gap of amorphous InGaZnO₄ is 21% under measured ones, and DD-PBE0's and HISS's are 8 to 9% over.", "cell": {"atoms": "Ga72 O108", "side_Å": 12.82, "film's_density_g/cm³": 5.26}, "site": "cell 4, site 93 (Ga4), an O that was chosen at random, apart from its cell's others", "that_O_in_the_perfect_film": {"its_metals_(and_how_many_O_each_has)": "Ga at 1.86 Å (4 O), Ga at 1.94 Å (5 O), Ga at 2.05 Å (5 O), Ga at 2.08 Å (6 O)", "Bader_charge_e": -1.33, "electron's_potential_energy_over_the_mean_at_O_eV": -0.29}, "cell's_gap_eV": {"r²SCAN": 2.46, "HSE06": 3.62, "DD-PBE0": 4.93, "HISS": 4.68, "HSE06, relaxed": 3.64}, "calculated_static_permittivity_in_the_correction": 11.1, "charges": [{"charge": "+2", "starting_structures": "31, of which 1 went to another place or bonding", "hydrogen_is": "one H on metal and a hydroxyl", "hydrogen": [{"nearest_O_Å": 2.198, "its_metals": "Ga at 1.56 Å (3 O), Ga at 1.92 Å (4 O)", "other_H_Å": 3.41, "Bader_charge_e": -0.46}, {"nearest_O_Å": 1.014, "next_O_Å": 1.56, "between_those_O_Å": 2.57, "nearest_O's_metals": "Ga at 1.90 Å (4 O), Ga at 1.91 Å (5 O)", "other_H_Å": 3.41, "Bader_charge_e": 0.63}], "from_the_chosen_site_Å": 1.4, "film's_change": {"furthest_move": "O by 0.94 Å", "move_over_0.5_Å": "1 O and 1 Ga", "bonds_broken": "1 Ga–O", "bonds_made": "1 Ga–O"}, "atoms_within_3.5_Å_xyz": "O -0.97 -0.32 -0.69; Ga 0.61 -1.38 -0.75; H 0.88 -0.40 1.40; H -0.88 0.40 -1.40; O 1.52 0.34 -1.11; Ga -1.63 0.64 0.82; Ga 1.26 1.03 1.92; O -0.52 1.67 1.96; O 1.82 -2.14 0.44; O -0.79 1.60 -2.40; O -0.59 -2.99 -0.54; O -2.37 2.08 -0.04; O -2.57 -0.58 1.73; Ga 1.20 1.12 -2.86; Ga 1.26 -2.08 2.24; Ga -1.14 3.00 -1.13; O 1.54 -2.20 -2.13", "H's_wavenumbers_cm⁻¹": [2747, 1960, 1351, 1059, 860, 677], "formation_energy_eV": {"r²SCAN": 4.25, "HSE06": 4.53, "DD-PBE0": 5.59, "HISS": 5.39, "HSE06, relaxed": 4.56}, "of_which_the_images'_correction_in_r²SCAN_eV": 0.47, "to_add_for_a_free_energy_eV": {"for its O, against 0.2 bar of O₂": {"100 °C": -0.41}, "for its H, against 0.05 bar of H₂": {"100 °C": 0.77}, "note": "Those two gases can't be in equilibrium together. In H₂, water sets a far lower potential for O, which wasn't calculated."}}, {"charge": "+1", "starting_structures": "2, of which 2 gave electrons to the conduction band", "no_form": "r²SCAN found none here, and the hybrids weren't tried."}, {"charge": "0", "starting_structures": "39, of which 1 went to another place or bonding", "hydrogen_is": "two H on metals", "hydrogen": [{"nearest_O_Å": 2.193, "its_metals": "Ga at 1.56 Å (3 O), Ga at 1.97 Å (4 O)", "other_H_Å": 2.676, "Bader_charge_e": -0.46}, {"nearest_O_Å": 2.333, "its_metals": "Ga at 1.67 Å (4 O), Ga at 1.80 Å (4 O)", "other_H_Å": 2.676, "Bader_charge_e": -0.49}], "from_the_chosen_site_Å": 1.26, "film's_change": {"furthest_move": "O by 0.63 Å", "move_over_0.5_Å": "1 O"}, "H's_wavenumbers_cm⁻¹": [1974, 1583, 1316, 827, 754, 656], "formation_energy_eV": {"r²SCAN": 4.23, "HSE06": 4.09, "DD-PBE0": 4.1, "HISS": 4.2, "HSE06, relaxed": 4.09}, "a_lower_form_one_hop_away": {"hop": "from two H on metals to one H on metal and a hydroxyl", "barrier_in_r²SCAN_eV": 1.23, "formation_energy_eV": {"r²SCAN": 4.04, "HSE06": 3.86, "DD-PBE0": 3.91, "HISS": 4.08, "HSE06, relaxed": 3.86}}, "to_add_for_a_free_energy_eV": {"for its O, against 0.2 bar of O₂": {"100 °C": -0.41}, "for its H, against 0.05 bar of H₂": {"100 °C": 0.67, "250 °C": 0.92}, "note": "Those two gases can't be in equilibrium together. In H₂, water sets a far lower potential for O, which wasn't calculated."}}], "level_(+2/0)_from_the_conduction_edge_eV": {"r²SCAN": -0.01, "HSE06": -0.22, "DD-PBE0": -0.75, "HISS": -0.59, "HSE06, relaxed": -0.24}, "that_level_with_the_lower_forms_one_hop_away_eV": {"r²SCAN": -0.1, "HSE06": -0.33, "DD-PBE0": -0.84, "HISS": -0.66, "HSE06, relaxed": -0.35}, "stable_charge_at_the_conduction_edge,_before_any_hop": {"r²SCAN": "0", "HSE06": "0", "DD-PBE0": "0", "HISS": "0", "HSE06, relaxed": "0"}, "those_methods_agree_on_it": true, "formation_energy_of_this_site's_vacancy_with_no_H,_before_any_settling_elsewhere,_by_charge_eV": {"+2": {"r²SCAN": 4.65, "HSE06": 4.87, "DD-PBE0": 5.92, "HISS": 5.68, "HSE06, relaxed": 4.92}, "0": {"r²SCAN": 3.83, "HSE06": 3.66, "DD-PBE0": 3.78, "HISS": 4.06, "HSE06, relaxed": 3.66}}, "energy_of_filling_it_from_H₂,_for_each_H,_with_electrons_at_the_conduction_edge_eV": {"from charge 0 to 0": {"r²SCAN": 0.2, "HSE06": 0.22, "DD-PBE0": 0.16, "HISS": 0.07, "HSE06, relaxed": 0.21}, "from charge +2 to 0": {"r²SCAN": -0.21, "HSE06": -0.39, "DD-PBE0": -0.91, "HISS": -0.74, "HSE06, relaxed": -0.41}}, "note_on_the_runs": "A run of rough relaxations has up to four, with the time of all and the steps of the longest.", "run_times": ["rough r²SCAN relaxations of a search, in our DFT code, 22 runs (180 to 181 atoms): 59 to 659 s each on 8 vCPUs (AMD EPYC, Intel Xeon).", "relaxations with a learned potential, and not DFT, 2 runs (181 atoms): 7 to 8 s each on one shared H100.", "r²SCAN relaxation and single point, in our DFT code, 2 runs (181 atoms): 244 to 251 s each on 8 vCPUs (AMD EPYC).", "single points in HSE06, DD-PBE0, HISS, with the search for lower states, in our DFT code, 3 runs (180 to 181 atoms): 38 to 58 s each on one H200.", "HSE06 relaxation and single point, in our DFT code, 3 runs (180 to 181 atoms): 18 to 22 s each on one H200.", "r²SCAN force constants by finite differences, in our DFT code, 3 runs (180 to 181 atoms): 245 to 528 s each on 8 vCPUs (AMD EPYC).", "the molecule O₂ in each method, in our DFT code (2 atoms): 46 s on one H200.", "the molecule H₂ in each method, in our DFT code (2 atoms): 47 s on one H200.", "rough r²SCAN relaxations of a search, in our DFT code (180 atoms): 8 s on one H200.", "r²SCAN relaxation and single point, in our DFT code (180 atoms): 11 s on one H200.", "single points in r²SCAN, HSE06, DD-PBE0, HISS, with the search for lower states, in our DFT code (180 atoms): 122 s on one H200.", "single points in HSE06, with the search for lower states, in our DFT code (180 atoms): 39 s on one H200."]}